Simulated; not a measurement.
{"formula": "CaNi2Sb2", "space_group": "I4/mmm", "property": "orbital make-up of the electronic states", "method": {"name": "r²SCAN, with Löwdin's projections of the states", "program": "our DFT code", "known_error": "In our tests on 61 crystals, our DFT code and VASP agreed within 0.05 eV on a centre and 1 point on a share nine times in ten, but another choice of orbitals often changes a share by 10 to 60% of itself, and typically moves a centre by 0.1 eV, or by 0.3 for an early metal's d and 0.7 for a metal's p."}, "notes": ["Our DFT code projects the states on free atoms' orbitals, made orthogonal by Löwdin's method, and our own script averages over energy, so counts and shares are approximate.", "A shell's centre is the mean energy of the middle 80% of its filled states, over all its element's atoms, and its marks are the means around their 10% and 90% points. Its count includes its share of the bonds, so a formally empty shell has one too.", "Energies are from the Fermi level, and states are counted down to −12 eV, or −17 for Sb 5s and Sb 5p. A shell may have gaps between its marks, so its centre is a mean and needn't be a level. Weight in a distant band can pull a mark far out, and the centre too.", "Densities of states are of both spins, and are converged to about 5%, except beside narrow peaks and in dips. Those at the Fermi level are averaged over about 0.1 eV, so beside a steep edge they take in its tail.", "The rest of the states lies in shells that aren't named, such as most elements' outer s, or in no orbital, as between the atoms. Most metals' empty p shells aren't projected on, so their neighbours' counts and shares take in part of that weight.", "The empty d shell of Ca is projected on for the shares, and not for the counts.", "The d shell of Ca is wide enough to take in part of the neighbours' states, so its weight at the Fermi level can be too high.", "These states are calculated without spin–orbit coupling, which would split Sb 5p."], "caution": "The crystal's structure or ground state is in some doubt; see the notes after the results.", "structure": {"cell": {"a": 4.344, "c": 10.697}, "sites": [["Ca", "2a", 0, 0, 0], ["Ni", "4d", 0, 0.5, 0.25], ["Sb", "4e", 0, 0, 0.3638]], "relaxed_in": "r²SCAN", "starting_structure": "a calculated one from the Open Quantum Materials Database"}, "values": {"filled_shells": {"Ni 3d": {"electrons_per_atom": 9.0, "centre_eV": -1.87, "lower_mark_eV": -3.4, "upper_mark_eV": -0.7}, "Sb 5s": {"electrons_per_atom": 1.7, "centre_eV": -10.28, "lower_mark_eV": -11.6, "upper_mark_eV": -5.7}, "Sb 5p": {"electrons_per_atom": 3.9, "centre_eV": -3.87, "lower_mark_eV": -6.0, "upper_mark_eV": -1.2}}, "states_at_the_fermi_level_per_eV_per_atom": 0.45, "mean_states_per_eV_per_atom_in_ranges_from_the_fermi_level": {"−1.5 to 0 eV": 0.88, "−0.3 to 0 eV": 0.57, "0 to 0.3 eV": 0.4, "0 to 1.5 eV": 0.36}, "shares_at_the_fermi_level_percent": {"Ni 3d": 49, "Sb 5p": 27, "Ca 3d": 12, "Sb 5s": 3, "the rest": 8}, "states_at_the_fermi_level_per_eV_per_atom_of_its_element": {"Ca 3d": 0.27, "Ni 3d": 0.55, "Sb 5s": 0.035, "Sb 5p": 0.3}}, "ground_state": {"method": "r²SCAN", "program": "our DFT code", "energy_above_hull_meV_per_atom": 35, "magnetic_order": "none"}, "notes_on_the_results": {"notes": ["Within 1.5 eV of the Fermi level the density of states, per eV and atom and averaged over about 0.1 eV, is highest (1.99) at the lower end of that range. Within 1.5 eV of the Fermi level it is lowest (0.28) at +0.65 eV.", "The remaining notes are on the crystal's structure and ground state.", "Another structure of this formula, one from Alexandria in space group P4/nmm, lies 22 meV per atom below the crystal."]}, "run_times": {"this_property": ["Our DFT code, r²SCAN single point with density of states, 2 runs (5 atoms, 9×9×9 k-mesh, 16×16×16 k-mesh for the density of states): 52 to 55 s each on 4 vCPUs (Intel Xeon).", "Of these, the runs added for the analysis of the shells (methods run: r²SCAN) used 3.5 vCPU-minutes.", "Of these, the runs added for the analysis of the Fermi level (methods run: r²SCAN) used 3.7 vCPU-minutes.", "A calculation may also rest on runs that weren't added for it."]}}